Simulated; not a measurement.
{"formula": "Be", "space_group": "P6_3/mmc", "property": "the optical frequencies, with the atoms that move in each", "method": {"name": "lattice dynamics at Γ, starting from the crystal as relaxed in vdW-DF-cx", "program": "VASP 6.6.1", "run_in": "vdW-DF-cx", "as_run": ["VASP calculated the vibrations at Γ from displacements in vdW-DF-cx, for the relaxed crystal."], "in_general": "The harmonic frequencies at the zone centre of the primitive cell are calculated in the ground state's own method and magnetic order, for a metal or an insulator. They leave out the longitudinal shift, anharmonicity and the rest of the zone, so they can't show that a crystal is stable. Against 15 or more crystals' measurements, r²SCAN's and HSE06's highest frequency was typically 2 or 3% off, more if soft. Our DFT code gives the force constants, or VASP the forces on displaced atoms, from which our own scripts take them. The scripts impose the crystal's symmetry and the acoustic sum rule, and find the modes."}, "notes": ["VASP calculated the vibrations at Γ from displacements in vdW-DF-cx, for the relaxed crystal."], "structure": {"cell": {"a": 2.275, "c": 3.575}, "sites": [["Be", "2c", "1/3", "2/3", 0.25]], "relaxed_in": "vdW-DF-cx", "starting_structure": "a measured one from the Crystallography Open Database"}, "values": {"lowest_optical_vibration_at_Γ_in_cm⁻¹": 467, "highest_vibration_at_Γ_without_the_longitudinal_shift_in_cm⁻¹": 691}, "notes_on_the_results": {"notes": ["Optical vibrations at Γ in cm⁻¹: 467 (×2), 691.", "The root mean square of all the frequencies at Γ, with the three acoustic ones as zero, is 390 cm⁻¹."]}, "run_times": {"this_calculation": ["VASP, vdW-DF-cx forces in one displaced cell for Γ phonons, 2 runs (2 atoms, 15,138 k-points): 37 to 53 s each on 16 vCPUs (AMD EPYC)."]}}